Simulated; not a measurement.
{"formula": "CsV3O6(TeO3)2", "space_group": "P6_3", "property": "Bader charges", "method": {"name": "r²SCAN, with Bader's analysis of the density", "program": "our DFT code", "known_error": "In our tests on over 100 crystals, our DFT code's and VASP's mean charges of an element differed by 0.01 e in the median, and by about 0.3 e at most, in perchlorates, where our DFT code's match a calculation with all the electrons."}, "notes": ["Sites are numbered by element in the order of the structure's list, and are given only where an element's atoms differ by 0.05 e or more.", "A Bader charge is not an oxidation state: in a salt it's usually smaller, and in an alloy it also counts how the atoms share the space.", "Our own script averages the atoms' charges, and gives any maximum of the density on a bond between two like atoms of a non-metal or metalloid to those atoms.", "The values leave out spin–orbit coupling.", "The remaining notes are on the crystal's structure and ground state.", "In a chromate or an alkali metal's vanadate, the gap in r²SCAN can be too wide, as four were by 15 to 23% in our tests."], "structure": {"cell": {"a": 7.199, "c": 11.6}, "sites": [["Cs", "2b", "1/3", "2/3", 0.0046], ["V", "6c", 0.1241, 0.3342, 0.6791], ["Te", "2a", 0, 0, 0.4135], ["Te", "2b", "1/3", "2/3", 0.4374], ["O", "6c", 0.0824, 0.5377, 0.6991], ["O", "6c", 0.1174, 0.8688, 0.1482], ["O", "6c", 0.1213, 0.8576, 0.8324], ["O", "6c", 0.1902, 0.7882, 0.5138]], "relaxed_in": "r²SCAN", "starting_structure": "a calculated one from the Materials Project"}, "values": {"mean_charges_e": {"Cs": 0.92, "V": 2.32, "Te": 2.44, "O": -1.06}, "charges_of_unlike_sites_e": {"Te1": 2.5, "Te2": 2.38, "O1": -0.94, "O2": -0.95, "O3": -1.16, "O4": -1.19}, "mean_basin_volumes_Å3": {"Cs": 33.6, "V": 6.5, "Te": 19.2, "O": 14.0}}, "ground_state": {"method": "r²SCAN", "program": "our DFT code", "energy_above_hull_meV_per_atom": 4, "magnetic_order": "none"}, "run_times": {"this_property": ["Our DFT code, r²SCAN single point with Bader charges (36 atoms, 108 k-points): 26 s on 16 vCPUs (AMD EPYC)."]}}